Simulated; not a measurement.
{"step": "CH3C(O)2CHC(C)O* → CH3C(O)2CC(C)O* + H*", "face": "Mo(110)", "about": "Part of a network of reactions for the thermal atomic layer deposition of Mo on itself. The slab was cut from the crystal at rev-vdW-DF2's lattice (a = 3.149 Å), and is 6.7 Å thick, with its lowest 50% of atoms held. In rev-vdW-DF2's tests of this slab with Cl, CO and an adatom, a finer k-mesh than the energies' moved an energy of adsorption by up to 0.03 eV (1.5%), a wider cell (where the site was the same) by 0.02 eV (0.8%), and more held layers by 0.02 eV (0.9%), where the percentages are of those energies' mean size. ", "method": "Plane-wave PAW DFT in our DFT code. rev-vdW-DF2 made the structures and vibrations, from starts that learned potentials proposed, and r²SCAN+rVV10, optB88-vdW and RPBE are single points on those structures. optB88-vdW is close kin to rev-vdW-DF2, so their agreement shows little, and RPBE has no dispersion, so it binds large fragments too weakly. A star marks what is adsorbed. Each fragment is alone in its cell on a clean face, where a film that grows is crowded and rough. Energies are electronic, with no zero-point energy unless they say so. The slab is Mo64, with its lowest 32 atoms held, in a cell of 1.12 nm² by 25 Å, with a dipole correction. Its k-mesh is 2×2 shifted for structures and 3×3 for energies, which are extrapolated from a Gaussian smearing of 0.2 eV. Each energy had a search for lower electronic states. rev-vdW-DF2's also tested for a magnet, and the other methods have spin only where it found one. Wavenumbers are with the slab held still, so by the reduced mass the stretch of a bond to one of its atoms is too low, by up to about half where that atom is much the lighter. Reactants and products are each at their lowest found, and apart, from runs that aren't among those timed here. Atoms count as bonded within 1.22 times the sum of their covalent radii plus 0.1 Å, and hollows of different stacking aren't told apart.", "search": "The learned potential PET-MAD began 18 scans and 40 guesses with the bonds half made, and refined the lowest, which it also tried at 24 other places. Another learned potential climbed from 32 copies of the lowest tops. DFT tried 4 of the lowest paths, and a lower one may exist. Moves between sites and conformers are taken to be faster than the step. One calculator jumped between all these structures, which is the likely cause of any warning on its trajectory's energy.", "known_errors": ["Against 15 barriers of small molecules on Ru, Rh, Ir and NiAl, derived from measurements (three are those of functionals that match molecular beams, one of them RPBE), the mean absolute error was 0.41 eV (46% of the mean size) in rev-vdW-DF2, 0.50 (55%) in r²SCAN+rVV10, 0.35 (39%) in optB88-vdW and 0.16 (18%) in RPBE. On average rev-vdW-DF2 put the 7 from the gas 0.56 eV (77%) too low, the 5 splittings on the surface 0.29 eV (31%) too low and the 3 recombinations 0.28 eV (22%) too high. In rev-vdW-DF2, 29 differences between them of over 0.2 eV (0.87 on average) were 58% off, and 86% had the right sign. So rev-vdW-DF2 missed our pass mark (0.2 eV and 25%, with differences under 50% off and 85% right in sign). RPBE met it. Trends between faces are barely tested. No measured case had a halogen, a precursor or a large ligand, or was on Mo or a silicide.", "A random 162 steps were searched again on PET-MAD alone, about three times as hard and from another seed. In rev-vdW-DF2 its top was over 0.1 eV lower (about 14% of a typical barrier) in 24, and that much higher in 11. Only 10 of the lower ones were converged saddles that lead to the products, and those were at most 0.5 eV lower.", "As a test of the program alone, VASP made r²SCAN+rVV10 single points on the same structures for 1099 steps of smaller fragments without spin. Its barriers differed from our DFT code's by a mean 0.004 eV (0.6% of their mean size), and by at most 0.03."], "outcome": "The top is a saddle that was converged on DFT's forces, with a negative curvature along its mode. DFT relaxations from its two sides gave the structures before and after it. Those could stop at 0.05 eV/Å, so either may be a shelf and no true minimum.", "top_above_the_reactants_eV": {"rev-vdW-DF2": 1.34, "r²SCAN+rVV10": 1.37, "optB88-vdW": 1.41, "RPBE": 1.4, "range": "0.07 eV, 5% of their mean size (0.07 eV without RPBE)"}, "reaction_energy_eV": {"rev-vdW-DF2": 0.26, "r²SCAN+rVV10": 0.23, "optB88-vdW": 0.29, "RPBE": 0.22, "range": "0.07 eV, 28% of their mean size (0.06 eV without RPBE)", "signs": "agree"}, "rates": {"about": "By transition-state theory, at kT/h over the highest in free energy of the top and the two sides, with no tunnelling, diffusion or count of equivalent paths. Where two fragments meet, a constant is per site, and is to be multiplied by both coverages. The adsorbate's atoms vibrate harmonically on a rigid slab, with imaginary modes and those under 50 cm⁻¹ raised to that, which understates the entropy of what is loosely bound.", "°C": [200, 300, 400], "forward": {"rev-vdW-DF2_zero_point_change_to_the_top_eV": -0.19, "rev-vdW-DF2_prefactor_over_the_top_at_300_°C_per_s": "1.1e+13", "log10_rate_constant_per_s": {"rev-vdW-DF2": [0.7, 2.9, 4.5], "r²SCAN+rVV10": [0.4, 2.6, 4.2], "optB88-vdW": [-0.1, 2.3, 4.0], "RPBE": [0.1, 2.4, 4.1], "range": [0.8, 0.6, 0.5], "range_without_RPBE": [0.8, 0.6, 0.5]}}, "backward": {"rev-vdW-DF2_zero_point_change_to_the_top_eV": -0.03, "rev-vdW-DF2_prefactor_over_the_top_at_300_°C_per_s": "9.8e+12", "log10_rate_constant_per_s": {"rev-vdW-DF2": [1.7, 3.7, 5.1], "r²SCAN+rVV10": [1.1, 3.2, 4.7], "optB88-vdW": [1.3, 3.4, 4.9], "RPBE": [0.7, 2.9, 4.4], "range": [1.0, 0.8, 0.7], "range_without_RPBE": [0.6, 0.5, 0.4]}}}, "in_rev-vdW-DF2": {"apart": {"CH3C(O)2CHC(C)O*": "C to 4 Mo; C to 2 Mo; O to 2 Mo (×3); C to 1 Mo", "CH3C(O)2CC(C)O*": "C to 3 Mo; C to 2 Mo (×2); O to 2 Mo (×2); O to 1 Mo", "H*": "H to 3 Mo"}, "along_the_path": {"before": {"eV_against_the_top_on_the_structures_mesh": -1.12, "parting_C4–H5_Å": 1.1, "bonded": "C to 3 Mo; C to 1 Mo (×2); O to 2 Mo (×2); O to 3 Mo"}, "top": {"eV_against_the_top_on_the_structures_mesh": 0.0, "parting_C4–H5_Å": 1.6, "bonded": "C to 3 Mo; C to 1 Mo (×2); O to 2 Mo (×3); C to 2 Mo; H to 1 Mo"}, "after": {"eV_against_the_top_on_the_structures_mesh": -0.78, "parting_C4–H5_Å": 3.27, "bonded": "C to 3 Mo; C to 1 Mo (×2); O to 2 Mo (×3); C to 2 Mo; H to 3 Mo"}}, "at_the_top": {"bonds_to_the_slab_Å": {"C1–Mo(s)": [2.03, 2.15, 2.26], "C2–Mo(s)": [2.25], "O3–Mo(s)": [2.07, 2.39], "C4–Mo(s)": [2.15, 2.26], "H5–Mo(s)": [1.88], "C6–Mo(s)": [2.69], "O11–Mo(s)": [2.15, 2.15], "O12–Mo(s)": [2.13, 2.16]}, "own_bonds_Å": {"C1–C2": 1.42, "C2–O3": 1.4, "C2–C4": 1.46, "C4–C6": 1.53, "C6–C7": 1.5, "C6–O11": 1.45, "C6–O12": 1.46}, "bader_charge_e": -3.1, "bader_charges_e": {"C1": -0.78, "C2": 0.4, "O3": -1.05, "C4": -0.42, "C6": 0.85, "C7": 0.04, "O11": -1.06, "O12": -1.03}, "work_function_eV": {"clean": 4.84, "with_it": 4.58}, "d_band_centre_of_the_bonded_atoms_when_clean_eV": -0.21, "largest_move_of_a_slab_atom_Å": 0.25, "wavenumbers_cm-1": "1197i 126 157 212 223 230 263 304 341 379 404 437 474 500 524 577 603 640 653 672 708 772 841 919 1040 1069 1106 1193 1259 1351 1418 1422 1440 2954 3032 3040", "structure_Å": "C1 0.00 0.00 1.39; C2 1.28 -0.41 1.84; O3 1.42 -1.79 1.79; C4 2.46 0.46 1.71; H5 3.64 -0.61 1.59; C6 2.71 1.86 2.29; C7 2.68 1.98 3.79; H8 1.66 1.78 4.15; H9 2.97 3.00 4.09; H10 3.36 1.25 4.24; O11 1.92 2.91 1.69; O12 4.03 2.14 1.74; Mo(s) 1.37 0.67 -0.14; Mo(s) -0.33 -1.86 0.16; Mo(s) -1.38 0.75 0.10; Mo(s) 2.47 -2.07 0.03; Mo(s) 4.16 0.59 0.24; Mo(s) 3.31 3.32 0.11; Mo(s) 0.54 3.26 0.08"}}, "run_times": ["a search for a fragment's poses with the learned potential PET-MAD (76 atoms): 609 s on 16 vCPUs (AMD EPYC).", "a search for a step's saddles with the learned potential PET-MAD (76 atoms): 460 s on 16 vCPUs (AMD EPYC).", "rev-vdW-DF2 search for a saddle and its ends in our DFT code, with the learned potential PET-MAD choosing the steps, 2 runs (76 atoms): 503 to 1,710 s each on 16 vCPUs (AMD EPYC, Intel Xeon).", "rev-vdW-DF2 relaxation of a slab in our DFT code (64 atoms): 29 s on 16 vCPUs (AMD EPYC).", "rev-vdW-DF2 single point on a slab in our DFT code, with a search for lower electronic states, 3 runs (64 to 76 atoms): 20 to 327 s each on 16 vCPUs (AMD EPYC).", "r²SCAN+rVV10 single point on a slab in our DFT code, with a search for lower electronic states, 2 runs (64 to 76 atoms): 166 to 936 s each on 16 vCPUs (AMD EPYC, Intel Xeon).", "optB88-vdW single point on a slab in our DFT code, with a search for lower electronic states, 2 runs (64 to 76 atoms): 41 to 58 s each on 16 vCPUs (AMD EPYC).", "RPBE single point on a slab in our DFT code, with a search for lower electronic states, 2 runs (64 to 76 atoms): 45 to 63 s each on 16 vCPUs (AMD EPYC, Intel Xeon).", "searches for saddles and their ends with a learned potential, and not DFT (76 atoms): 16 s on one shared H100.", "rev-vdW-DF2 force constants of an adsorbate by finite differences in our DFT code, 2 runs (76 atoms): 1,114 to 1,362 s each on 16 vCPUs (Intel Xeon)."]}